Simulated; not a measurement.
{"molecule": "IrH(chd)", "what": "The cross section and rate for the ionisation of (1,3-cyclohexadiene)hydridoiridium by electrons, with its polarisability, in the gas", "formula": "C6H9Ir", "ligands": {"chd": "1,3-cyclohexadiene"}, "about": "Each species is calculated as one molecule in vacuum, in its lowest form found. Molecules are chosen to fill series, and some have never been made.", "series": ["The ions of MH(chd), in the gas", "The ions of Ir(chd)X, in the gas", "The ions of IrHL (L neutral), in the gas"], "method": {"structure": "The lowest form found of the neutral, a singlet, from starts that the learned potential OrbMol-v2 proposed. It was relaxed in ωB97X-D3(BJ), in PySCF.", "cross_section": "The binary-encounter-Bethe (BEB) model of Kim and Rudd (Phys. Rev. A 50, 3954), a formula with no fitted constant, on the binding and kinetic energies of Hartree–Fock orbitals from PySCF 2.15.1. Those are in def2-TZVP. The level with the largest share (89%) of the orbital that ωB97X-D3(BJ)'s ion lacks is moved to ωB97M-V's vertical ionisation energy, as is any that lies above that, and the others keep Hartree–Fock's energies, which are often too deep. The rates depend strongly on those levels, so they're rougher than the peak. It's the total over all the ions that a collision gives, but leaves out excitation followed by autoionisation. Orbitals of like energies are listed together. Atoms beyond Ne have that basis uncontracted, and SBKJC core potentials, after Huo and Kim (Chem. Phys. Lett. 319, 576). Ionisation from those cores is left out.", "on_G₀W₀'s_levels": "The same sum, on ωB97X-D3(BJ)'s orbitals in that basis, with their binding energies from PySCF's G₀W₀ (density-fitted, by analytic continuation), and with no level moved. Each estimates a band of the photoelectron spectrum, without spin–orbit coupling, though beyond about 20 eV a real band often breaks up into satellites. Levels that DFT puts deeper than 40 eV only keep DFT's energies, and are marked so. A level's make-up is Löwdin's, in the free atoms' orbitals.", "dipole_and_polarisability": "ωB97M-V without its VV10 term, in PySCF, with all electrons in x2c-TZVPPall and diffuse functions. The polarisability is the electronic part alone, from the dipole in small static fields."}, "checks_against_measurements": ["On 1 measured peak cross section of a transition metal's compound, BEB on Hartree–Fock's levels is off by 0.30 Å² (2.0%), but that is too few to judge. BEB on G₀W₀'s levels is off by 9.7%.", "The rates, and the cross sections away from the peak, aren't checked.", "On 23 measured first photoelectron bands of transition metals' compounds (mostly closed shells), G₀W₀ is off by a mean of 0.25 eV (2.6%) and at most 0.7 eV, which passes the limit of 5% that was set beforehand. Their deeper levels aren't checked.", "On 16 measured polarisabilities (of hydrides, halides, three metallocenes and OsO4), ωB97M-V is off by a mean of 0.31 Å³ (3.6%), which passes the limit of 6% that was set beforehand, as do its trends. It had no case like this one, so this counts as unchecked."], "vertical_ionisation_energy_eV": {"ωB97M-V": 7.64, "PBE0-D3(BJ)": 7.6, "r²SCAN-D4": 7.58, "B2GP-PLYP-D3(BJ)": 7.77, "CCSD(T)": 7.82}, "Hartree–Fock_orbitals_[binding_eV,kinetic_eV,electrons]": [[9.0, 29.3, 2], [9.7, 54.1, 2, "moved to the ionisation energy"], [9.9, 53.8, 2], [10.5, 55.9, 2], [10.6, 41.1, 2], [11.5, 34.6, 2], [12.8, 36.6, 2], [13.3, 36.5, 2], [13.7, 29.6, 4], [15.4, 33.5, 4], [16.3, 30.6, 2], [17.0, 24.6, 2], [18.6, 34.6, 2], [19.3, 26.2, 2], [22.7, 36.9, 4], [27.2, 39.5, 2], [27.9, 37.9, 2], [31.3, 37.5, 2], [65.7, 59.9, 6], [113.1, 45.7, 2], [305.9, 435.9, 12]], "BEB_cross_section_Å²": {"8 eV": 0.0598, "10 eV": 0.612, "12 eV": 1.82, "15 eV": 4.2, "20 eV": 8.59, "30 eV": 14.9, "50 eV": 20.0, "70 eV": 20.9, "100 eV": 20.3, "200 eV": 16.1, "500 eV": 9.47, "1000 eV": 5.74}, "its_peak": {"eV": 72, "Å²": 21.0}, "BEB_rate_coefficient_for_Maxwellian_electrons_m³_per_s": {"kT = 2 eV": {"value": 9.6e-16, "with_the_methods'_highest_and_lowest_ionisation_energies": [9.1e-16, 9.7e-16]}, "kT = 3 eV": {"value": 6.1e-15, "with_the_methods'_highest_and_lowest_ionisation_energies": [6e-15, 6.2e-15]}, "kT = 5 eV": {"value": 3.4e-14, "with_the_methods'_highest_and_lowest_ionisation_energies": [3.3e-14, 3.4e-14]}, "kT = 10 eV": {"value": 1.6e-13, "with_the_methods'_highest_and_lowest_ionisation_energies": [1.6e-13, 1.6e-13]}}, "on_G₀W₀'s_levels": {"G₀W₀_levels_[binding_eV,kinetic_eV,electrons,make-up]": [[7.7, 52.4, 2, "83% Ir 5d"], [8.2, 53.9, 2, "82% Ir 5d"], [8.5, 41.6, 2, "50% Ir 5d, 20% C 2p"], [8.8, 43.7, 2, "51% Ir 5d, 29% C 2p"], [10.2, 41.0, 2, "52% C 2p, 26% Ir 5d"], [10.7, 37.2, 2, "40% C 2p, 31% Ir 5d"], [11.8, 37.1, 2, "62% C 2p, 23% H 1s"], [12.3, 36.6, 2, "72% C 2p"], [12.6, 30.8, 2, "64% C 2p"], [13.0, 31.2, 2, "59% C 2p, 28% H 1s"], [14.2, 34.2, 4, "74% C 2p"], [14.9, 31.3, 2, "73% C 2p"], [15.8, 24.6, 2, "72% C 2p, 22% H 1s"], [16.8, 35.8, 2, "37% H 1s, 34% C 2p"], [17.6, 26.3, 2, "59% C 2p, 26% H 1s"], [20.0, 37.8, 4, "41% C 2p, 35% C 2s"], [23.5, 40.5, 2, "58% C 2s, 23% C 2p"], [24.1, 38.9, 2, "57% C 2s, 23% C 2p"], [26.6, 38.0, 2, "65% C 2s"], [58.7, 60.4, 6, "99% Ir 5p", "DFT's"], [101.8, 46.7, 2, "97% Ir 5s", "DFT's"], [280.0, 435.5, 12, "99% C 1s", "DFT's"]], "BEB_cross_section_Å²": {"8 eV": 0.0428, "10 eV": 1.09, "12 eV": 2.7, "15 eV": 5.76, "20 eV": 10.9, "30 eV": 18.0, "50 eV": 23.3, "70 eV": 24.1, "100 eV": 23.2, "200 eV": 18.2, "500 eV": 10.6, "1000 eV": 6.39}, "its_peak": {"eV": 69, "Å²": 24.1}, "BEB_rate_coefficient_for_Maxwellian_electrons_m³_per_s": {"kT = 2 eV": 1.4e-15, "kT = 3 eV": 8.5e-15, "kT = 5 eV": 4.4e-14, "kT = 10 eV": 1.9e-13}, "agreement": "Its first level, at 7.74 eV, is 1% below ωB97M-V's vertical ionisation energy without its spin–orbit shift. Its peak is 15% above that on Hartree–Fock's levels, and its rate at kT = 3 eV is 39% above theirs."}, "in_ωB97M-V": {"dipole_moment_D": 2.44, "mean_polarisability_Å³": 15.3}, "atoms_in_ωB97X-D3(BJ)_Å": "Ir 0.000 0.000 0.000; H -1.026 -0.614 -1.145; C 2.610 -0.920 -0.919; C 2.439 0.488 -1.522; C 1.427 1.272 -0.695; C 1.574 1.284 0.762; C 1.729 0.004 1.310; C 1.710 -1.059 0.303; H 2.323 -1.691 -1.650; H 3.658 -1.121 -0.634; H 3.396 1.039 -1.559; H 2.066 0.423 -2.555; H 1.090 2.214 -1.146; H 1.401 2.165 1.386; H 1.685 -0.175 2.388; H 1.612 -2.081 0.692", "run_times": ["ωB97X-D3(BJ) relaxations of a neutral species, with its vibrations, and its single points in four functionals and with spin–orbit coupling, and its ions at that structure, its Hartree–Fock orbitals and its dipole in small fields, in PySCF (16 atoms): 690 s on 8 vCPUs (AMD EPYC).", "ωB97X-D3(BJ) single points of a neutral and its cation, with the neutral's Hartree–Fock orbitals and G0W0 levels, in PySCF (16 atoms): 130 s on 8 vCPUs (AMD EPYC)."]}